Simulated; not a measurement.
{"formula": "ZrTl", "space_group": "P4/mmm", "property": "optical response and colour of a metal", "method": {"name": "r²SCAN", "program": "dft", "known_error": "In our tests on 21 metals, its reflectance near 633 nm missed the measured one by 4 percentage points in the median, but by 19 to 28 in copper, TiN and AuAl₂, and in an earlier test by 38 in VN."}, "notes": ["The spectrum is that of independent particles, without local fields or spin–orbit coupling. The free electrons' damping isn't calculated, but taken as 0.1 eV. The transitions between bands are smeared by 0.1 eV, and their lifetimes, which would smooth peaks and dips, are left out.", "A reflectance is a flat surface's at normal incidence, and the colour is that of its mirror reflection in daylight. They and ε are means over polarisations. The film is free-standing and has that mean ε, and the sunlight is AM1.5G. The sphere is far smaller than the wavelength, and a value for a range is a mean over photon energy.", "The lowest plasmon is taken as the first energy at which ε₁ rises through zero with an ε₂ under 2, or under 5 if that zero is sharp. The strongest peak of energy loss can lie far higher. Over 8 eV ε₁ often grazes zero, so the plasmon can be many eV wide, and another zero could have counted. Its energy hasn't been tested against measurement."], "caution": "The crystal's structure or ground state is in some doubt; see the notes after the results.", "structure": {"cell": {"a": 3.208, "c": 4.377}, "sites": [["Zr", "1a", 0, 0, 0], ["Tl", "1d", 0.5, 0.5, 0.5]], "relaxed_in": "r²SCAN", "starting_structure": "a calculated one, made by putting other elements into a structure from the Materials Project or the Crystallography Open Database and relaxing it with the learned potential PET-OMat"}, "values": {"unscreened_plasma_energy_of_free_electrons_eV": 5.38, "least_unscreened_plasma_energy_over_polarisations_eV": 4.14, "polarisation_of_plasmon_and_onset": "across c", "lowest_plasmon_eV": 14.13, "interband_onset_eV": null, "reflectance_percent": {"450 nm": 50, "550 nm": 48, "633 nm": 49, "650 nm": 48}, "permittivity_at_633_nm": {"ε1": 5.6, "ε2": 19}, "interband_ε2": {"0.5 eV": 22, "0.75 eV": 21, "1 eV": 13, "1.25 eV": 15, "1.5 eV": 18, "2 eV": 18, "3 eV": 17, "5 eV": 13}, "colour_CIELAB": {"L*": 75, "a*": 0, "b*": -2, "C*": 2}, "sunlight_absorbed_by_an_opaque_piece_percent": 46, "daylight_through_a_10_nm_film_percent": 23, "width_of_hyperbolic_range_eV": 0.0, "absorption_of_a_small_sphere_in_water_um2_per_um3": {"400 to 700 nm": 12, "700 to 1350 nm": 6.5}, "mean_interband_ε2_from_800_to_2500_nm": 17}, "ground_state": {"method": "r²SCAN", "program": "dft", "energy_above_hull_meV_per_atom": 0, "magnetic_order": "none"}, "notes_on_the_results": {"notes": ["The free electrons' plasma energy is 5.38 eV (5.9 across c and 4.1 along c). The plasmon is given for light polarised across c, where the crystal conducts best. That polarisation's ε₁ first rises through zero at 1.32 eV, but with an ε₂ of 18 that is too damped to count as a plasmon. The lowest zero that is sharp, or has little loss, is the plasmon at 14.13 eV.", "Up to 8 eV, the mean ε₂ of the transitions between bands has local peaks of 24 at 0.6 eV and 20 at 2.5 eV. For light polarised across c, the ε₂ of the transitions between bands is already over 1 at 0.3 eV, the lowest energy that is looked at, so no onset is given. A clear window, in which it stays under 1 just above the plasmon, is looked for only where the plasmon lies under 5 eV.", "At 633 nm, depending on the polarisation, it reflects 48% across c and 50% along c, a contrast of 3 points by the unrounded values.", "The absorption of a small sphere of it in water has no strong, clear peak between 0.5 and 5 eV, but rises to 41 μm² per μm³ by 5 eV. The sphere's plasmon needs ε₁ near −3.5 and a small ε₂.", "From 3.69 eV to 4.68 eV, ε₁ is negative for one polarisation and positive for another, and that is the widest of several such stretches. But to count as hyperbolic it has to be larger in size than ε₂ in both, and no such range is 0.05 eV wide. Within that stretch it comes nearest at 4.24 eV, where ε is −3.6 + 16i across c and 3.5 + 15i along c.", "The remaining notes are on the crystal's structure and ground state.", "Learned potentials relaxed some other structures of this formula and put them higher, and DFT didn't calculate them, so one may still be lower."]}, "run_times": {"this_property": ["r²SCAN single point with independent-particle optics (2 atoms, 1,280 k-points, 320-point k-mesh for the optics, 32 bands, k·p interpolation between the k-points): 11 s on 4 vCPUs (AMD EPYC)."]}}